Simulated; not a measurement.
{"formula": "C13H15FO2", "space_group": "P-1", "property": "refractive index and optical absorption", "method": {"name": "r²SCAN+rVV10 by independent particles, moved to HSE06's gap, without excitons, local fields, phonons or spin–orbit coupling", "program": "dft", "known_error": "In our tests on three crystals of molecules or rare-gas atoms the refractive index was 6 to 9% too high, partly because their relaxed cells are denser than the measured ones."}, "notes": ["Local fields, which are strong in a molecule or a molecular ion, would lower the index most along its bonds, and can halve the birefringence, though they hardly changed a carbonate's.", "The onsets rest on HSE06's gap, which is too narrow in such crystals, and leave out excitons, which lower a real edge and so take back much of that error, or reverse it. In our two tests, that gap lay 0.3 and 0.4 eV above the measured edge of absorption.", "The remaining notes are on the crystal's structure and ground state.", "In a crystal of molecules, the gap in r²SCAN+rVV10 was typically 35 to 45% narrower than by G₀W₀ in our tests."], "structure": {"cell": {"a": 7.396, "b": 7.805, "c": 9.976, "alpha": 108.73, "beta": 93.46, "gamma": 105.71}, "sites": [["C", "2i", 0.0122, 0.1795, 0.2627], ["C", "2i", -0.0044, 0.7127, 0.2134], ["C", "2i", 0.0291, 0.1955, 0.4186], ["C", "2i", 0.0807, 0.7549, 0.9899], ["C", "2i", 0.113, 0.2851, 0.0613], ["C", "2i", 0.126, 0.7508, 0.1257], ["C", "2i", 0.1568, 0.7477, 0.7504], ["C", "2i", 0.1772, 0.2875, 0.2092], ["C", "2i", 0.1955, 0.3259, 0.8386], ["C", "2i", 0.248, 0.325, 0.9744], ["C", "2i", 0.2385, 0.8021, 0.9061], ["C", "2i", 0.2846, 0.8227, 0.6553], ["C", "2i", 0.4989, 0.7488, 0.4983], ["H", "2i", 0.0306, 0.971, 0.8041], ["H", "2i", 0.0456, 0.7185, 0.3195], ["H", "2i", 0.0994, 0.1023, 0.4457], ["H", "2i", 0.1007, 0.3434, 0.4892], ["H", "2i", 0.1076, 0.5923, 0.7], ["H", "2i", 0.2323, 0.4355, 0.2834], ["H", "2i", 0.2964, 0.2288, 0.2058], ["H", "2i", 0.3026, 0.3545, 0.7723], ["H", "2i", 0.3142, 0.9553, 0.9512], ["H", "2i", 0.3424, 0.7297, 0.9186], ["H", "2i", 0.3972, 0.3548, 1.0143], ["H", "2i", 0.3999, 0.9548, 0.7134], ["H", "2i", 0.3946, 0.1174, 0.4347], ["H", "2i", 0.4298, 0.7722, 0.4085], ["H", "2i", 0.4325, 0.3607, 0.5421], ["O", "2i", 0.1659, 0.8656, 0.5602], ["O", "2i", 0.3635, 0.6828, 0.5803], ["F", "2i", 0.3131, 0.7892, 0.1755]], "relaxed_in": "r²SCAN+rVV10", "starting_structure": "a measured one from the Crystallography Open Database"}, "values": {"refractive_index_at_long_wavelengths": 1.68, "electronic_permittivity": 2.83, "refractive_index_at_589_nm": 1.71, "refractive_index_at_589_nm_by_polarisation": {"at 25° from b": 1.57, "at 41° from c": 1.77, "at 40° from a": 1.78}, "birefringence_at_long_wavelengths": 0.192, "birefringence_at_589_nm": 0.213, "abbe_number": 35, "onset_of_direct_absorption_at_1_per_μm_eV": 5.6, "onset_above_band_gap_eV": 0.08, "onset_of_direct_absorption_at_10_per_μm_eV": 5.64, "direct_absorption_at_589_nm_per_μm": 0, "efficiency_of_an_ideal_solar_cell_0.5_μm_thick_by_direct_absorption_percent": 0.0}, "ground_state": {"method": "r²SCAN+rVV10", "program": "dft", "energy_above_hull_meV_per_atom": 184, "magnetic_order": "none"}, "notes_on_the_results": {"notes": ["Every transition is moved up by 0.86 eV, which makes the least direct gap 5.59 eV, as in HSE06. The band gap in HSE06 is 5.53 eV, and without phonons nothing is absorbed between the two.", "The transition across r²SCAN+rVV10's least direct gap, at Γ, is forbidden or nearly so: its Kane energy 2|p|²/m is under 0.01 eV. The first transition at that point whose mean Kane energy is 1 eV or more lies 0.07 eV higher. But absorption is strong just above that gap, so the transition across the least direct gap doesn't describe the edge.", "Some polarisation reaches 1 per μm at 5.59 eV, and at 5.69 eV all of them do, a spread of 0.09 eV. The first polarisation lies at 47° from a and the last at 28° from b, 81° apart.", "Up to 13 eV, the mean ε₂, smoothed by 0.1 eV, has a peak of 6.1 at 5.8 eV.", "The remaining notes are on the crystal's structure and ground state.", "Its volume ends 8% smaller than in the measured structure from which it began. The calculation leaves out thermal and zero-point expansion."]}, "run_times": {"this_property": ["HSE06 single point with band energies (62 atoms, 12 k-points, bands at 7 k-points): 33 s on 16 vCPUs (AMD EPYC).", "r²SCAN+rVV10 single point with independent-particle optics (62 atoms, 45 k-points, 222 bands, k·p interpolation between the k-points): 37 s on 16 vCPUs (AMD EPYC).", "r²SCAN+rVV10 single point with independent-particle optics (62 atoms, 45 k-points, 1 k-point for the optics, 95 empty bands): 38 s on 16 vCPUs (AMD EPYC).", "Together these used 29 vCPU-minutes."]}}